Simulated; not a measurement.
{"formula": "Sr3SbAs", "space_group": "P2_1/c", "property": "orbital make-up of the electronic states", "method": {"name": "r²SCAN+rVV10, with Löwdin's projections of the states", "program": "our DFT code", "known_error": "In our tests on 61 crystals, our DFT code and VASP agreed within 0.05 eV on a centre and 1 point on a share nine times in ten, but another choice of orbitals often changes a share by 10 to 60% of itself, and typically moves a centre by 0.1 eV, or by 0.3 for an early metal's d and 0.7 for a metal's p."}, "notes": ["Our DFT code projects the states on free atoms' orbitals, made orthogonal by Löwdin's method, and our own script averages over energy, so counts and shares are approximate.", "A shell's centre is the mean energy of the middle 80% of its filled states, over all its element's atoms, and its marks are the means around their 10% and 90% points. Its count includes its share of the bonds, so a formally empty shell has one too.", "Energies are from the valence-band top, and states are counted down to −17 eV. A shell may have gaps between its marks, so its centre is a mean and needn't be a level. Weight in a distant band can pull a mark far out, and the centre too.", "The shares of the highest filled and the lowest empty state are means over any states that are degenerate with them. Those within 0.3 eV can differ, since a flatter band nearby can outweigh that state.", "The rest of the states lies in shells that aren't named, such as most elements' outer s, or in no orbital, as between the atoms. At the lowest empty state it is so large that the named shells are a poor description. Most metals' empty p shells aren't projected on, so their neighbours' counts and shares take in part of that weight.", "The empty d shell of Sr is projected on for the shares, and not for the counts.", "The d shell of Sr is wide enough to take in part of the neighbours' states, so its weight in the filled states can be too high.", "These states are calculated without spin–orbit coupling, which would split Sb 5p.", "The remaining notes are on the crystal's structure and ground state.", "Without spin–orbit coupling, a narrow gap in r²SCAN+rVV10 of a compound of Sb, Te, Hg or Tl can be too wide as well as too narrow."], "structure": {"cell": {"a": 9.286, "b": 8.591, "c": 8.911, "beta": 98.97}, "sites": [["Sr", "4e", 0.0545, 0.0062, 0.2206], ["Sr", "4e", 0.2677, 0.1136, 0.585], ["Sr", "4e", 0.3714, 0.7042, 0.483], ["Sb", "4e", 0.413, 0.0659, 0.2639], ["As", "4e", 0.0581, 0.7177, 0.0123]], "relaxed_in": "r²SCAN+rVV10", "starting_structure": "a calculated one from the Alexandria database"}, "values": {"filled_shells": {"Sb 5s": {"electrons_per_atom": 1.8, "centre_eV": -8.23, "lower_mark_eV": -8.5, "upper_mark_eV": -7.8}, "Sb 5p": {"electrons_per_atom": 4.9, "centre_eV": -1.35, "lower_mark_eV": -2.4, "upper_mark_eV": -0.6}, "As 4s": {"electrons_per_atom": 1.8, "centre_eV": -9.19, "lower_mark_eV": -9.4, "upper_mark_eV": -8.8}, "As 4p": {"electrons_per_atom": 4.9, "centre_eV": -1.09, "lower_mark_eV": -2.1, "upper_mark_eV": -0.3}}, "shares_within_0.3_eV_of_the_valence_band_top_percent": {"As 4p": 65, "Sr 4d": 22, "Sb 5p": 8, "the rest": 4}, "shares_within_0.3_eV_of_the_conduction_band_bottom_percent": {"Sr 4d": 66, "Sb 5p": 6, "As 4p": 4, "Sb 5s": 3, "As 4s": 1, "the rest": 21}, "shares_of_the_highest_filled_state_percent": {"As 4p": 64, "Sr 4d": 25, "Sb 5p": 7, "the rest": 3}, "shares_of_the_lowest_empty_state_percent": {"Sr 4d": 29, "Sb 5s": 14, "Sb 5p": 5, "As 4s": 5, "As 4p": 1, "the rest": 45}}, "ground_state": {"method": "r²SCAN+rVV10", "program": "our DFT code", "energy_above_hull_meV_per_atom": 34, "magnetic_order": "none"}, "notes_on_the_results": {"notes": ["The remaining notes are on the crystal's structure and ground state.", "Another structure of this formula, one built by analogy with a form of Ca₃SbAs, in space group Pmmn, lies 28 meV per atom below the crystal."]}, "run_times": {"this_property": ["Our DFT code, r²SCAN+rVV10 single point with density of states, 2 runs (20 atoms, 4×4×4 k-mesh, 294-point k-mesh for the density of states): 1.7 to 1.8 min each on 16 vCPUs (AMD EPYC).", "Of these, the runs added for the analysis of the shells (methods run: r²SCAN+rVV10) used 27 vCPU-minutes.", "Of these, the runs added for the analysis of the band edges (methods run: r²SCAN+rVV10) used 29 vCPU-minutes.", "A calculation may also rest on runs that weren't added for it."]}}